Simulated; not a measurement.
{"formula": "Zr12IrIn3", "space_group": "P4/mmm", "property": "orbital make-up of the electronic states", "method": {"name": "r²SCAN, with Löwdin's projections of the states", "program": "our DFT code", "known_error": "In our tests on 61 crystals, our DFT code and VASP agreed within 0.05 eV on a centre and 1 point on a share nine times in ten, but another choice of orbitals often changes a share by 10 to 60% of itself, and typically moves a centre by 0.1 eV, or by 0.3 for an early metal's d and 0.7 for a metal's p."}, "notes": ["Our DFT code projects the states on free atoms' orbitals, made orthogonal by Löwdin's method, and our own script averages over energy, so counts and shares are approximate.", "A shell's centre is the mean energy of the middle 80% of its filled states, over all its element's atoms, and its marks are the means around their 10% and 90% points. Its count includes its share of the bonds, so a formally empty shell has one too.", "Energies are from the Fermi level, and states are counted down to −12 eV, or −17 for Zr 4d, In 5s and In 5p. A shell may have gaps between its marks, so its centre is a mean and needn't be a level. Weight in a distant band can pull a mark far out, and the centre too.", "Densities of states are of both spins, and are converged to about 5%, except beside narrow peaks and in dips. Those at the Fermi level are averaged over about 0.1 eV, so beside a steep edge they take in its tail.", "The rest of the states lies in shells that aren't named, such as most elements' outer s, or in no orbital, as between the atoms. Most metals' empty p shells aren't projected on, so their neighbours' counts and shares take in part of that weight.", "These states are calculated without spin–orbit coupling, which would split In 5p and Ir 5d."], "values": {"filled_shells": {"Zr 4d": {"electrons_per_atom": 3.1, "centre_eV": -1.51, "lower_mark_eV": -3.7, "upper_mark_eV": -0.3}, "Ir 5d": {"electrons_per_atom": 7.9, "centre_eV": -3.05, "lower_mark_eV": -3.8, "upper_mark_eV": -1.4}, "In 5s": {"electrons_per_atom": 1.1, "centre_eV": -6.22, "lower_mark_eV": -7.0, "upper_mark_eV": -4.2}, "In 5p": {"electrons_per_atom": 2.5, "centre_eV": -2.27, "lower_mark_eV": -3.9, "upper_mark_eV": -0.9}}, "states_at_the_fermi_level_per_eV_per_atom": 0.96, "mean_states_per_eV_per_atom_in_ranges_from_the_fermi_level": {"−1.5 to 0 eV": 1.0, "−0.3 to 0 eV": 1.0, "0 to 0.3 eV": 1.04, "0 to 1.5 eV": 0.92}, "shares_at_the_fermi_level_percent": {"Zr 4d": 81, "In 5p": 5, "Ir 5d": 3, "the rest": 11}, "states_at_the_fermi_level_per_eV_per_atom_of_its_element": {"Zr 4d": 1.03, "Ir 5d": 0.42, "In 5s": 0.021, "In 5p": 0.25}}, "structure": {"cell": {"a": 4.515, "c": 17.067}, "sites": [["Zr", "1a", 0, 0, 0], ["Zr", "1b", 0, 0, 0.5], ["Zr", "2g", 0, 0, 0.2395], ["Zr", "4i", 0, 0.5, 0.109], ["Zr", "4i", 0, 0.5, 0.3716], ["Ir", "1c", 0.5, 0.5, 0], ["In", "1d", 0.5, 0.5, 0.5], ["In", "2h", 0.5, 0.5, 0.2414]], "relaxed_in": "r²SCAN", "starting_structure": "a calculated one from the Alexandria database"}, "ground_state": {"method": "r²SCAN", "program": "our DFT code", "energy_above_hull_meV_per_atom": 75, "magnetic_order": "none"}, "notes_on_the_results": {"notes": ["Within 1.5 eV of the Fermi level the density of states, per eV and atom and averaged over about 0.1 eV, is highest (1.52) at +0.70 eV. It stays above half of that from −1.18 to +0.93 eV. Within 1.5 eV of the Fermi level it is lowest (0.42) at +1.25 eV."]}, "run_times": {"this_property": ["Our DFT code, r²SCAN single point with density of states (16 atoms, 192 k-points, 900-point k-mesh for the density of states): 37 s on 16 vCPUs (Intel Xeon)."]}}